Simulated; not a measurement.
{"formula": "CaInGaF6", "space_group": "P312", "property": "piezoelectric response", "method": {"name": "r²SCAN, from the Berry phases and stresses of strained cells, the Born charges and the vibrations at Γ, at 0 K", "program": "dft", "known_error": "In our tests of r²SCAN on three crystals like wurtzite, d₃₃ was 2 to 20% from the measured one, and a soft crystal's coefficients, or those whose electrons' and atoms' parts largely cancel, can be much further off."}, "notes": ["The coefficients are the independent ones of one domain, in Voigt's notation, with x along a and y in the plane of a and b. e is for a held strain, and d for a free crystal. Both change sign in the inverted crystal.", "The remaining notes are on the crystal's structure and ground state.", "The gap of a halide in r²SCAN is typically 25 to 35% too narrow, by our tests."], "structure": {"cell": {"a": 5.667, "c": 5.632}, "sites": [["Ca", "1a", 0, 0, 0], ["In", "1d", "1/3", "2/3", 0.5], ["Ga", "1e", "2/3", "1/3", 0], ["F", "6l", 0.3794, 0.0661, 0.8098]], "relaxed_in": "r²SCAN", "starting_structure": "a calculated one from the Alexandria database"}, "values": {"largest_longitudinal_e_C_per_m2": 0.62, "largest_longitudinal_d_pC_per_N": 44.6, "largest_shear_d_pC_per_N": 92.1, "size_of_hydrostatic_d_pC_per_N": 0.0, "largest_longitudinal_g_mV_m_per_N": 298, "largest_thickness_coupling_k2_percent": 5.6, "largest_shear_thickness_coupling_k2_percent": 34.8, "largest_clamped_film_e31f_C_per_m2": 1.09, "largest_harvesting_figure_GPa": 11.9, "e_C_per_m2": {"e14": 0.0, "e22": -0.62}, "d_pC_per_N": {"d14": 33.2, "d22": -44.6}, "elastic_constants_GPa": {"C11": 68.1, "C12": 51.7, "C13": 22.6, "C33": 27.0, "C44": 9.0, "C15": 3.3}}, "ground_state": {"method": "r²SCAN", "program": "dft", "energy_above_hull_meV_per_atom": 69, "magnetic_order": "none"}, "notes_on_the_results": {"notes": ["The longitudinal e is largest in size along the lattice's [1 −1 0], at −0.62 C/m². Of that, −0.04 comes from the electrons with the atoms held, and −0.58 from the atoms' shifts, to which the vibration at 53 cm⁻¹ (65% In and 21% F, by kinetic energy) gives −0.36.", "A plate's most nearly longitudinal thickness vibration has a coupling k² of up to 5.6%, with the plate's normal along the lattice's [1 −1 0]. Along it, the static permittivity with the cell held is 10.6, and the stiffness against stretching is 68 GPa. A shear thickness vibration's k² is up to 34.8%, with the normal along (x, y, z) = (0.99, 0.00, 0.17). Its motion is along (x, y, z) = (0.00, 1.00, 0.00), with an e of 0.60 C/m² in size and a stiffness at zero field of 7.1 GPa. The static permittivity along that normal is 10.8.", "In a film that its substrate holds in the plane, the transverse coefficient e₃₁,f, which is the charge on its faces for a stretch in the plane, is up to 1.09 C/m² in size, with the film's normal along the lattice's [1 −1 0]. With that normal, e₃₁,f is +1.09 C/m² for a stretch along (x, y, z) = (0.50, 0.87, 0.04), against +0.20 for one across that. Of the +1.09, +0.06 comes from the electrons with the atoms held, and +1.03 from the atoms' shifts, to which the vibration at 53 cm⁻¹ (65% In and 21% F, by kinetic energy) gives +0.64. The harvesting figure e₃₁,f²/ε is up to 11.9 GPa, with the normal along the lattice's [1 −1 0], where the film's relative permittivity is 11.3.", "In size, the largest longitudinal d is 44.6 pC/N, along the lattice's [1 −1 0]. The largest voltage coefficient g of a plate with electrodes on its faces, which is d over the free crystal's permittivity, both along its normal, is 298 mV m/N, along the lattice's [1 −1 0]. The largest shear coefficient of any cut is 92.1 pC/N in size, with the field along (x, y, z) = (0.98, 0.00, 0.18), and the shear in a plane that contains the field. The crystal isn't polar, so an equal pressure on all sides gives no polarisation."]}, "run_times": {"this_property": ["r²SCAN DFPT Γ-point phonons, permittivity and Born charges with their ground state (9 atoms, 4×4×4 k-mesh, further k-points of its own for the field's response): 9 s on 16 vCPUs (AMD EPYC).", "r²SCAN single point with Berry-phase polarisation, 5 runs (9 atoms, 5×5×5 k-mesh): 14 to 21 s each on 4 vCPUs (Intel Xeon), summing to 94 s.", "Together these used 8.7 vCPU-minutes."]}}